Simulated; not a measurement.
{"formula": "Be2C", "space_group": "Fm-3m", "property": "relaxed structure and ground state", "method": {"name": "PBE", "program": "VASP 6.6.1", "in_general": "The crystal is relaxed with density functional theory in VASP, a plane-wave PAW code, using PBE, a GGA functional, with spin. DFT starts from a learned potential's guess (PET-MAD or PET-OMat) where that lies near the starting structure, and from the starting structure too where the guess goes far. A few collinear magnetic orders are tried wherever a moment survives, and the relaxation keeps the starting symmetry unless such an order lowers it. All this is at 0 K, for perfectly ordered crystals, without zero-point energy, spin–orbit coupling, a Hubbard U or long-range dispersion forces. VASP gives the energies, forces and stresses, and our own optimiser moves the atoms and the cell, with the stress corrected for the finite cutoff."}, "values": {"volume_Å3_per_atom": 6.78, "density_g_per_cm3": 2.45, "formation_energy_eV_per_atom": -0.223, "band_gap_eV": 1.15, "least_direct_gap_eV": 4.12, "magnetic_order": "none"}, "structure": {"cell": {"a": 4.334}, "sites": [["Be", "8c", 0.25, 0.25, 0.25], ["C", "4a", 0, 0, 0]], "relaxed_in": "PBE", "starting_structure": "a measured one from the Crystallography Open Database", "before_relaxation": {"space_group": "Fm-3m", "cell": {"a": 4.33}, "sites": [["Be", "8c", 0.25, 0.25, 0.25], ["C", "4a", 0, 0, 0]]}}, "measured": ["Measured at an unlisted temperature: a = 4.330 Å (Wyckoff, Crystal Structures, volume 1, 1963; COD 9009053). The relaxed volume is 0.3% larger."], "notes_on_the_results": {"notes": ["Relaxed Be₂C: space group Fm-3m, 3 atoms in the primitive cell, 6.78 Å³ per atom, 2.45 g/cm³", "Neighbours: Be has 4 C at 1.88 Å [BeC₄ tetrahedron]. C has 8 Be at 1.88 Å [CBe₈ cube]. The shortest Be–Be distance is 2.17 Å.", "Formation energy: −0.223 eV per atom, from hcp Be (space group P6_3/mmc) and graphite (space group P6_3/mmc).", "Magnetism: no moments survive from a start with parallel spins.", "Band gap (PBE): 1.15 eV, indirect, from Γ to X. The least direct gap is 4.12 eV, at Γ."]}, "run_times": {"this_calculation": ["VASP, PBE single point, 2 runs (3 atoms): 6 s (10×10×10 k-mesh) and 8 s (6×6×6 k-mesh, spin-polarised, light settings) on 16 vCPUs (AMD EPYC).", "The learned potential PET-OMat, finite-difference Hessian to precondition DFT's relaxation (3 atoms): 12 s on 4 vCPUs (AMD EPYC).", "VASP, PBE relaxation (3 atoms, 6×6×6 k-mesh, 2 steps): 5 s on 16 vCPUs (AMD EPYC).", "VASP, PBE single point with band energies (3 atoms, 432 k-points, bands at 142 k-points): 13 s on 16 vCPUs (AMD EPYC).", "Together these used 9.3 vCPU-minutes."]}}